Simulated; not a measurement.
{"formula": "K2Sn(NH2)6", "space_group": "R-3", "property": "point defect", "of": {"defect": "Ba on K's site"}, "method": {"name": "HSE06 supercell at one k-point, with the atoms held where r²SCAN left them after a search in PBEsol, and corrected for its size", "program": "VASP 6.6.1, with our DFT code for the band gap and the permittivities, and pydefect 0.10.1 for the correction"}, "notes": ["Charges from +1 to −1 were calculated, in a supercell of 84 atoms whose images lie 9.9 Å apart. There, at one mean-value k-point, away from Γ, VASP relaxed ten defect structures with PBEsol, and then, with r²SCAN, the best at each charge that the defect held. A relaxation stops, often at its first step in the second functional, once it is predicted to gain under 4 meV more in the first or 8 meV in the second, and that gain is counted. One that runs out of steps may have up to 50 meV left. The size correction (after Kumagai and Oba) uses a static permittivity of 4.7 to 5.3 by axis.", "Only the nearest neighbours are listed, so longer bonds may be left out.", "The remaining notes are on the crystal's structure and ground state.", "The gap in r²SCAN is typically 20 to 30% too narrow, by our tests."], "caution": "Some of these results are doubtful; see the notes after them.", "values": {"host_band_gap_eV": 3.84, "stable_charges": [1, 0], "further_charges_may_be_stable": true, "transition_levels": [{"charges": "+1/0", "above_valence_band_eV": null, "below_conduction_band_eV": null}]}, "structure": {"cell": {"a": 6.317, "c": 20.026}, "sites": [["K", "6c", 0, 0, 0.178], ["Sn", "3a", 0, 0, 0], ["N", "18f", 0.003, 0.2795, 0.0657], ["H", "18f", 0.0421, 0.7636, 0.2957], ["H", "18f", 0.0692, 0.5534, 0.2584]], "relaxed_in": "r²SCAN", "starting_structure": "a calculated one from the Materials Project"}, "ground_state": {"method": "r²SCAN", "program": "our DFT code", "energy_above_hull_meV_per_atom": 0, "magnetic_order": "none"}, "notes_on_the_results": {"notes": ["VASP then ran HSE06 on two of the defect's structures and on the perfect cell, with the atoms held. Those are the states that were stable in r²SCAN or might become so, and the hybrid hasn't tested any other charge. The valence-band top is the perfect cell's highest level, moved by r²SCAN's step from its k-point to the true top, and the gap of 3.8 eV is HSE06's by our DFT code. These values leave out spin–orbit coupling, which hardly changes the ground state's gap.", "As the Fermi level rises through the gap, the defect's charge goes from +1 to 0. (+1/0) isn't settled: at a charge of 0, no state was found that holds its electron, but with a calculated band mass of 0.45 free-electron masses that would be bound too tightly for a hydrogen-like model. It isn't known whether the defect can turn negative.", "Counting from the valence-band top, the study from r²SCAN's energies, in the same gap, has (+1/0) at 3.62 eV. That study's energy at a charge of 0 isn't plain r²SCAN's, whose self-interaction tends to spread a carrier. The trapped electron's energy is taken from its orbital, as calculated in the same structure without that carrier. Not all of that study's levels are settled.", "At a charge of +1, it has 6 N at 2.85 to 2.87 Å and 9 H at 2.95 to 3.44 Å, where K had 6 N at 2.85 to 2.93 Å and 9 H at 2.87 to 3.46 Å.", "At a charge of −1 the extra electrons spread widely from each of the search's usual starting structures that settled in PBEsol, whose conduction band lies too low. So four distorted starting structures were relaxed again at a k-point where that band lies 0.56 eV higher. None gave a settled structure with those electrons localised in the gap. A DX centre isn't ruled out.", "These further numbers aren't settled. By HSE06's own states, at +1 and 0, (+1/0) lies 0.49 eV inside the conduction band. The energy of so spread an electron depends on the cell. At its one k-point, the perfect crystal's lowest empty level lies 0.61 eV above the conduction-band bottom, and the electron gains up to 0.14 eV by exchange with itself.", "No starting structure put a second electron into the first one's distortion, so a state with two may lie lower than any here, which would deepen its level or add one.", "HSE06 often makes so wide a gap too narrow, by a few tenths of an eV or, in the widest, by over 2 eV, so levels may lie further from one edge or both than is given, and one just inside the true gap may be missed."], "on_the_method": {"known_error": "Twenty donors' levels were 0.13 eV from measured ones on average, but the eight deeper than 0.1 eV were 0.3 off and the worst 1.2."}}, "run_times": {"this_property": ["Our DFT code, r²SCAN single point (21 atoms, 50 k-points): 6 s on 4 vCPUs (AMD EPYC).", "Our DFT code, HSE06 single point (21 atoms, 50 k-points): 31 s on 16 vCPUs (AMD EPYC).", "Our DFT code, r²SCAN single point with band energies (21 atoms, 98 k-points, bands at 4 k-points): 9 s on 4 vCPUs (AMD EPYC).", "Our DFT code, r²SCAN DFPT Γ-point phonons, permittivity and Born charges with their ground state (21 atoms, 81 k-points, further k-points of its own for the field's response): 32 s on 16 vCPUs (AMD EPYC).", "pydefect, finite-size charge corrections, 13 runs: 2 to 4 s each on 4 vCPUs (AMD EPYC), summing to 37 s.", "Its runs, timed or not, include those on the perfect crystal, and the semilocal search for the defect's structures."]}}